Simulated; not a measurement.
{"formula": "RbNp2Cl8", "space_group": "P-1", "property": "Bader charges", "method": {"name": "r²SCAN+U (U = 1 eV on Np), with Bader's analysis of the density", "program": "our DFT code", "known_error": "In our tests on over 100 crystals, our DFT code's and VASP's mean charges of an element differed by 0.01 e in the median, and by about 0.3 e at most, in perchlorates, where our DFT code's match a calculation with all the electrons."}, "notes": ["A Bader charge is not an oxidation state: in a salt it's usually smaller, and in an alloy it also counts how the atoms share the space.", "Our own script averages the atoms' charges, and gives any maximum of the density on a bond between two like atoms of a non-metal or metalloid to those atoms.", "Electrons between the atoms, as in an electride, count as an atom's unless the density has a maximum there.", "The values leave out spin–orbit coupling.", "The remaining notes are on the crystal's structure and ground state.", "The ground state's moments on neptunium are the spins alone, without the orbital moments that spin–orbit coupling brings. The real moments on neptunium, and their order, may be quite different, or they may vanish.", "An order of f orbitals can distort a crystal far more here than it really does.", "r²SCAN+U can choose the wrong magnetic order, or give one to a crystal that really has none."], "caution": "The crystal's structure or ground state is in some doubt; see the notes after the results.", "structure": {"cell": {"a": 5.479, "b": 7.408, "c": 7.906, "alpha": 112.44, "beta": 94.07, "gamma": 96.25}, "sites": [["Rb", "1a", 0, 0, 0], ["Np", "2i", 0.4895, 0.673, 0.3172], ["Cl", "2i", 0.0079, 0.7048, 0.2308], ["Cl", "2i", 0.2244, 0.3871, 0.4124], ["Cl", "2i", 0.3705, 0.9395, 0.6501], ["Cl", "2i", 0.4645, 0.6902, 0.9536]], "relaxed_in": "r²SCAN+U (U = 1 eV on Np)", "starting_structure": "a calculated one from the Open Quantum Materials Database"}, "values": {"mean_charges_e": {"Rb": 0.89, "Np": 2.29, "Cl": -0.68}, "mean_basin_volumes_Å3": {"Rb": 27.5, "Np": 19.0, "Cl": 28.4}}, "ground_state": {"method": "r²SCAN+U", "program": "our DFT code", "energy_above_hull_meV_per_atom": 25, "magnetic_order": "ferromagnetic", "kind_of_order_is_decided_in_this_method": false}, "notes_on_the_results": {"notes": ["The remaining notes are on the crystal's structure and ground state.", "The crystal's relaxation began in space group C2/m with 11 atoms in the primitive cell, and didn't keep that symmetry.", "The magnetic order is undecided, since the lowest states are too close to rank with confidence.", "The ground state's Fermi level lies about 0.2 eV above a gap of about 0.6 eV, with 1 electron between them for every 11 atoms, and about 0.2 eV below a gap of about 1.6 eV, with 1 hole between them for every 11 atoms.", "The crystal comes out as a metal with its U, which suits insulators: a U favours moments, and an order of charges or orbitals that would open a gap can be missed.", "Spin–orbit coupling takes the ground state's density of states at the Fermi level from 0.45 to 0.54 per eV per atom."]}, "run_times": {"this_property": ["Our DFT code, r²SCAN+U single point with Bader charges (22 atoms, 162 k-points, spin-polarised): 7.2 min on 16 vCPUs (Intel Xeon)."]}}